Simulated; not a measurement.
{"formula": "SnB4O7", "space_group": "Pmn2_1", "property": "point defect", "of": {"defect": "Ge on B's site", "site": ["B", "4b", 0.1227, 0.6721, 0.445]}, "method": {"name": "HSE06 supercell at one k-point, with the atoms held where r²SCAN left them after a search in PBEsol, and corrected for its size", "program": "VASP 6.6.1, with our DFT code for the band gap and the permittivities, and pydefect 0.10.1 for the correction"}, "notes": ["Only the nearest neighbours are listed, so longer bonds may be left out.", "The remaining notes are on the crystal's structure and ground state.", "The measured crystal that matches it was made under high pressure, and may be only metastable at normal pressure.", "The gap in r²SCAN is typically 20 to 30% too narrow, by our tests."], "caution": "Some of these results are doubtful; see the notes after them.", "structure": {"cell": {"a": 10.872, "b": 4.451, "c": 4.237}, "sites": [["Sn", "2a", 0, 0.1705, 0], ["B", "4b", 0.1227, 0.6721, 0.445], ["B", "4b", 0.2489, 0.8238, 0.9143], ["O", "2a", 0, 0.768, 0.3361], ["O", "4b", 0.1382, 0.7273, 0.7744], ["O", "4b", 0.143, 0.3591, 0.3645], ["O", "4b", 0.2189, 0.8713, 0.2684]], "relaxed_in": "r²SCAN", "starting_structure": "a measured one from the Crystallography Open Database"}, "values": {"host_band_gap_eV": 4.79, "stable_charges": [1, -1, -3], "transition_levels": [{"charges": "+1/-1", "above_valence_band_eV": 3.04, "below_conduction_band_eV": 1.75}, {"charges": "-1/-3", "above_valence_band_eV": 4.19, "below_conduction_band_eV": 0.6}]}, "ground_state": {"method": "r²SCAN", "program": "our DFT code", "energy_above_hull_meV_per_atom": 0, "magnetic_order": "none"}, "notes_on_the_results": {"notes": ["Charges from +1 to −3 were calculated, in a supercell of 120 atoms whose images lie 9.6 Å apart. There, at one mean-value k-point, away from Γ, VASP relaxed 22 defect structures with PBEsol, and then, with r²SCAN, the best at each charge that the defect held. A relaxation stops, often at its first step in the second functional, once it is predicted to gain under 4 meV more in the first or 8 meV in the second, and that gain is counted. One that runs out of steps may have up to 50 meV left. The size correction (after Kumagai and Oba) uses a static permittivity of 13 to 27 by axis. Of two sites it is on the one that is lowest at a charge of +1, by 0.20 eV in PBEsol. Its other charges were started only there, and on another site its levels may differ.", "VASP then ran HSE06 on five of the defect's structures and on the perfect cell, with the atoms held. Those are the states that were stable in r²SCAN or might become so, and the hybrid hasn't tested any other charge. The valence-band top is the perfect cell's highest level, moved by r²SCAN's step from its k-point to the true top, and the gap of 4.8 eV is HSE06's by our DFT code. These values leave out spin–orbit coupling, which narrows the ground state's gap by 0.05 eV.", "As the Fermi level rises through the gap, the defect's charge goes from +1 to −1, then −3. (+1/−1) lies 3.04 eV above the valence-band top and 1.75 eV below the conduction-band bottom. It takes more than one electron at once (negative U), and there the charge 0 lies 0.57 eV higher. (−1/−3) lies 4.19 eV above the valence-band top and 0.60 eV below the conduction-band bottom. It takes more than one electron at once (negative U), and there the charge −2 lies 0.16 eV higher.", "Counting from the valence-band top, the study from r²SCAN's energies, in the same gap, has (+1/−1) at 3.07 eV; (−1/−3) at 4.27 eV.", "At a charge of +1, it has 4 O at 1.72 to 1.78 Å, where B had 4 O at 1.43 to 1.56 Å. At a charge of −1, it has 3 O at 1.81 to 1.87 Å, where B had 4 O at 1.43 to 1.56 Å (of which 1 O is now 2.87 Å away), and lies 1.1 Å off the site. At a charge of −3, it has 3 O at 1.87 to 2.16 Å, where B had 4 O at 1.43 to 1.56 Å (of which 2 O are now 2.59 to 3.48 Å away), and lies 1.9 Å off the site, and 2 Sn atoms have moved 0.8 to 1.0 Å off their sites.", "HSE06 often makes so wide a gap too narrow, by a few tenths of an eV or, in the widest, by over 2 eV, so levels may lie further from one edge or both than is given, and one just inside the true gap may be missed."], "on_the_method": {"known_error": "Twenty donors' levels were 0.13 eV from measured ones on average, but the eight deeper than 0.1 eV were 0.3 off and the worst 1.2."}}, "run_times": {"this_property": ["Our DFT code, r²SCAN single point (24 atoms, 60 k-points): 15 s on 4 vCPUs (AMD EPYC).", "Our DFT code, HSE06 single point with band energies (24 atoms, 36 k-points, bands at 1 k-point): 51 s on 16 vCPUs (AMD EPYC).", "Our DFT code, r²SCAN single point with band energies (24 atoms, 147 k-points, bands at 4 k-points): 25 s on 4 vCPUs (AMD EPYC).", "Our DFT code, r²SCAN DFPT Γ-point phonons, permittivity and Born charges with their ground state (24 atoms, 60 k-points, further k-points of its own for the field's response): 56 s on 16 vCPUs (AMD EPYC).", "pydefect, finite-size charge corrections, 28 runs: 2 to 4 s each on 4 vCPUs, summing to 78 s.", "Its runs, timed or not, include those on the perfect crystal, and the semilocal search for the defect's structures."]}}